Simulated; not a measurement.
{"formula": "CsPdRhF6", "space_group": "Imma", "property": "refractive index and optical absorption", "method": {"name": "r²SCAN by independent particles, moved to HSE06's gap, without excitons, local fields, phonons or spin–orbit coupling", "program": "dft", "known_error": "We have no test on magnets, and in our tests on 54 other crystals with direct gaps over 1.2 eV, it missed the refractive index measured below the gap by 3% on average."}, "notes": ["The onsets share the error of HSE06's gap. In our one test on a magnet of a 4d or 5d metal HSE06's gap was about 2 eV wider than the measured one, and in 44 magnetic insulators of 3d metals it missed by 0.7 eV on average.", "The remaining notes are on the crystal's structure and ground state.", "r²SCAN can choose the wrong magnetic order, or give one to a crystal that really has none."], "caution": "Some of these results are doubtful; see the notes after them.", "structure": {"cell": {"a": 7.479, "b": 7.64, "c": 10.661}, "sites": [["Cs", "4e", 0, 0.25, 0.6212], ["Pd", "4a", 0, 0, 0], ["Rh", "4c", 0.25, 0.25, 0.25], ["F", "4e", 0, 0.25, 0.313], ["F", "4e", 0, 0.25, 0.9102], ["F", "16j", 0.22, 0.0618, 0.1248]], "relaxed_in": "r²SCAN", "starting_structure": "a calculated one from the Alexandria database"}, "values": {"refractive_index_at_long_wavelengths": 1.73, "electronic_permittivity": 3.0, "refractive_index_at_589_nm": 1.79, "refractive_index_at_589_nm_by_polarisation": {"along a": 1.8, "along b": 1.79, "along c": 1.78}, "birefringence_at_long_wavelengths": 0.01, "birefringence_at_589_nm": 0.02, "abbe_number": 14, "onset_of_direct_absorption_at_1_per_μm_eV": 3.18, "onset_above_band_gap_eV": 0.08, "onset_of_direct_absorption_at_10_per_μm_eV": 3.75, "direct_absorption_at_589_nm_per_μm": 0, "efficiency_of_an_ideal_solar_cell_0.5_μm_thick_by_direct_absorption_percent": 2.8}, "ground_state": {"method": "r²SCAN", "program": "dft", "energy_above_hull_meV_per_atom": 0, "magnetic_order": "antiferromagnetic"}, "notes_on_the_results": {"notes": ["Every transition is moved up by 1.63 eV, which makes the least direct gap 3.11 eV, as in HSE06. That is also its band gap.", "The transition across r²SCAN's least direct gap, at Γ, is forbidden or nearly so: its Kane energy 2|p|²/m is under 0.01 eV. No transition at that point up to 3.0 eV higher has a mean Kane energy of 1 eV.", "Some polarisation reaches 1 per μm at 3.16 eV, and at 3.33 eV all of them do, a spread of 0.17 eV. By axis, it is first reached at 3.33 eV along a, 3.18 eV along b and 3.16 eV along c.", "Up to 10 eV, the mean ε₂, smoothed by 0.1 eV, has peaks of 2.4 at 4.4 eV, 2.7 at 8.1 eV and 2.0 at 9.3 eV.", "Sunlight (AM1.5G) offers 1.3 mA/cm² above the band gap of 3.11 eV, of which a film 500 nm thick on a mirror, with no reflection at its front, absorbs 1.1. With only the radiative loss of a perfect absorber with that gap, a film's efficiency would be 2.8%. That is as uncertain as the absorption near the edge.", "The shift exceeds the gap that it corrects, so the strength of the absorption near the edge is uncertain. Where that absorption is strong, the index is uncertain too, even at long wavelengths. In a magnet one shift for all transitions is crude, and those within an ion's own shell, which colour many such crystals, are missing.", "The remaining notes are on the crystal's structure and ground state.", "Without a U, the gap in r²SCAN of a compound with moments on an open d shell can be several times too narrow."]}, "run_times": {"this_property": ["HSE06 single point with band energies (18 atoms, 3×3×3 k-mesh, bands at 4 k-points, spin-polarised): 2.2 min on 16 vCPUs (Intel Xeon).", "r²SCAN single point with independent-particle optics (18 atoms, 5×5×5 k-mesh, 168 bands, k·p interpolation between the k-points, spin-polarised): 84 s on 16 vCPUs (Intel Xeon).", "r²SCAN single point with independent-particle optics (18 atoms, 5×5×5 k-mesh, 1 k-point for the optics, 45 empty bands, spin-polarised): 62 s on 16 vCPUs (Intel Xeon).", "Together these used 74 vCPU-minutes."]}}